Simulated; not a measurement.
{"formula": "SnSe", "space_group": "P2_1/m", "property": "phonon spectrum", "method": {"name": "harmonic phonons by finite displacements in r²SCAN+rVV10", "program": "The DFT code for the forces and phonopy 4.13 for the interpolation, with our own scripts for the force constants and sums", "known_error": "In our tests of r²SCAN on insulators without moments, the highest optical frequency at Γ, without any longitudinal shift, was typically 1.3% from the measured one (91 crystals) and the entropy at 298 K 1.2% (62), with nine in ten within about 6 and 4%, but one soft polar mode was 30% too low."}, "notes": ["The force constants are from frozen waves at 8 distinct wavevectors, on a superlattice that is at least 8 Å across. One further wave was calculated apart, and the interpolation doesn't use it.", "The LO–TO splitting is from Born charges and ε∞ found by perturbation theory with r²SCAN.", "The optical frequencies at Γ are without the shift of the longitudinal modes.", "The sums over the modes are given whether or not the crystal survives to each temperature, and leave out anharmonicity and thermal expansion.", "An instability between the calculated wavevectors could be missed, as could a weak one to a uniform strain.", "The Debye temperature is that of a Debye spectrum with the same mean frequency, and can lie far from the usual one, which rests on the sound waves.", "The dispersion's lines are in the reciprocal axes of the conventional cell, and run from Γ up to the wave that doubles the primitive cell. A point with * is interpolated, which is least sure for the lowest branches, and can make a real mode imaginary. At ζ = 0 the longitudinal modes have their shift for that direction. On a superlattice under 10 Å across, a low mode with * can be off by half or more, as one was in our test of HfVGe. Here the interpolation may well make the lowest modes too soft.", "Wavevectors q are in the reciprocal axes of the conventional cell.", "The values leave out spin–orbit coupling."], "caution": "Some of these results are doubtful; see the notes after them.", "structure": {"cell": {"a": 4.412, "b": 4.167, "c": 6.159, "beta": 108.83}, "sites": [["Sn", "2e", 0.208, 0.25, 0.2369], ["Se", "2e", 0.3439, 0.25, 0.7058]], "relaxed_in": "r²SCAN+rVV10", "starting_structure": "a calculated one from the Alexandria database"}, "values": {"has_imaginary_modes": false, "highest_frequency_cm-1": 186, "optical_frequencies_at_gamma_cm-1": [38, 53, 78, 86, 117, 123, 125, 130, 164], "highest_longitudinal_frequency_at_gamma_cm-1": 184, "frequencies_at_zone_boundary_cm-1": {"q = (0, 0, 1/2)": [31, 36, 42, 48, 56, 87, 94, 114, 125, 126, 159, 186], "q = (1/2, 0, 1/2)": [45, 47, 53, 65, 74, 108, 133, 140, 144, 162, 172, 176], "q = (1/2, 1/2, 0)": [45, 45, 52, 52, 83, 83, 94, 94, 116, 116, 156, 156], "q = (0, 1/2, 1/2)": [49, 49, 65, 65, 103, 103, 134, 134, 152, 152, 170, 170], "q = (0, 1/2, 0)": [51, 51, 67, 67, 95, 95, 134, 134, 153, 153, 162, 162], "q = (1/2, 1/2, 1/2)": [51, 51, 57, 57, 80, 80, 111, 111, 122, 122, 164, 164], "q = (1/2, 0, 0)": [52, 52, 57, 60, 72, 98, 135, 136, 136, 149, 165, 177]}, "dispersion_cm-1": {"(ζ, 0, 0)": {"ζ = 0": [0, 0, 0, 38, 53, 78, 86, 123, 125, 128, 164, 176], "ζ = 1/8*": [15, 22, 26, 48, 51, 87, 89, 126, 127, 131, 164, 176], "ζ = 1/4*": [31, 38, 49, 53, 59, 91, 108, 132, 133, 138, 164, 177], "ζ = 3/8*": [45, 49, 58, 58, 67, 96, 125, 135, 137, 146, 164, 177], "ζ = 1/2": [52, 52, 57, 60, 72, 98, 135, 136, 136, 149, 165, 177]}, "(0, ζ, 0)": {"ζ = 0": [0, 0, 0, 38, 53, 86, 117, 123, 125, 130, 164, 166], "ζ = 1/8*": [15, 21, 36, 40, 62, 86, 120, 125, 126, 135, 163, 166], "ζ = 1/4*": [35, 40, 44, 64, 76, 87, 128, 128, 132, 145, 161, 167], "ζ = 3/8*": [47, 49, 56, 72, 88, 93, 132, 132, 145, 154, 157, 166], "ζ = 1/2": [51, 51, 67, 67, 95, 95, 134, 134, 153, 153, 162, 162]}, "(0, 0, ζ)": {"ζ = 0": [0, 0, 0, 38, 53, 78, 86, 117, 123, 125, 164, 184], "ζ = 1/8*": [10, 11, 17, 42, 52, 80, 86, 118, 122, 125, 164, 184], "ζ = 1/4*": [21, 22, 32, 48, 51, 85, 87, 119, 120, 126, 162, 185], "ζ = 3/8*": [28, 31, 40, 49, 53, 87, 91, 116, 123, 126, 160, 186], "ζ = 1/2": [31, 36, 42, 48, 56, 87, 94, 114, 125, 126, 159, 186]}}, "density_of_states": {"bin_width_cm-1": 10, "percent_of_modes": [0, 1, 2, 5, 8, 10, 9, 4, 6, 5, 2, 4, 11, 9, 5, 6, 9, 3, 1]}, "mean_frequency_cm-1": 101, "mean_frequency_by_element_cm-1": {"Sn": 84, "Se": 118}, "debye_temperature_of_the_mean_frequency_K": 194, "widest_gap_cm-1": 0, "zero_point_energy_meV_per_atom": 18.8, "vibrational_free_energy_meV_per_atom": {"50 K": 17, "100 K": 9, "200 K": -22, "298 K": -65, "600 K": -240, "1000 K": -533}, "vibrational_entropy_J_per_K_mol_atoms": {"50 K": 9.4, "100 K": 21.4, "200 K": 36.9, "298 K": 46.5, "600 K": 63.7, "1000 K": 76.4}, "isochoric_heat_capacity_J_per_K_mol_atoms": {"50 K": 13.4, "100 K": 20.5, "200 K": 23.7, "298 K": 24.4, "600 K": 24.8, "1000 K": 24.9}, "isochoric_specific_heat_at_298_K_J_per_g_K": 0.246, "mean_on_site_force_constant_N_per_m": {"Sn": 63, "Se": 73}, "rms_displacement_along_one_axis_at_298_K_Å": null, "rms_displacement_along_one_axis_at_0_K_Å": null, "rms_displacement_by_axis_at_298_K_Å": null}, "measured": ["Measured on SnSe (phase not stated): Debye temperature 210 K (80 K).", "Measured on SnSe (orthorhombic, Pnma): Debye temperature 210 K (80 K).", "Measured on SnSe (orthorhombic Pnma): Debye temperature 206 K (single crystal, calorimetric, heat capacity).", "Measured on SnSe (α, Pnma): heat capacity 51.9 J/(mol K) (298.15 K, assessed from calorimetry).", "Measured on SnSe (α, Pnma): heat capacity 51.91 J/(mol K) (298.15 K).", "Measured on SnSe (Pnma): heat capacity 47.44 J/(mol K) (polycrystal, 295 K, differential scanning calorimetry).", "Measured on SnSe (Pnma): standard entropy 88.7 J/(mol K), or 44.4 J/(K·mol of atoms) (298 K).", "Measured on SnSe (Pnma): standard entropy 86.2 J/(mol K) (298 K)."], "ground_state": {"method": "r²SCAN+rVV10", "program": "dft", "energy_above_hull_meV_per_atom": 16, "magnetic_order": "none"}, "notes_on_the_results": {"notes": ["No mode is imaginary at the wavevectors that were calculated. Between them the interpolation dips to 17i cm⁻¹ in a few modes, which is probably its own error. Calculated directly at q = (0, 1/4, 1/2), where it gave 14i, the lowest mode is 43 cm⁻¹. At its other dips, calculated directly, the lowest mode is 25 cm⁻¹ at q = (1/8, 1/8, −1/4).", "The zone's boundary is listed only where a wave doubles the cell. The softest mode there has 65% of its kinetic energy on Sn and 35% on Se, and moves the atoms mostly along b. Sn moves furthest.", "The spectrum has no gap wider than 6 cm⁻¹.", "The displacements are unsettled and may be far off, and the sums at 50 to 200 K are less sure than the rest, since they rest on the longest waves, which the interpolation makes too soft.", "The remaining notes are on the crystal's structure and ground state.", "The crystal lies 16 meV per atom above another structure of this formula, one from the Materials Project in space group Pnma.", "In r²SCAN+rVV10, a gap as narrow as this crystal's is often half the real one, or less."]}, "run_times": {"this_property": ["r²SCAN+rVV10 single point, 2 runs (4 atoms): 14 s (480 k-points) and 18 s (576 k-points) on 4 vCPUs (AMD EPYC).", "r²SCAN+rVV10 single point, 43 runs: from 8 s (4 atoms, 576 k-points) to 75 s (32 atoms, 70 k-points) on 16 vCPUs (AMD EPYC), summing to 18 min.", "r²SCAN DFPT permittivity and Born charges with their ground state (4 atoms, 216 k-points, 480-point k-mesh for the density and further k-points of its own for the field's response): 44 s on 16 vCPUs (AMD EPYC).", "phonopy, phonon spectrum and thermal properties from given force constants (4 atoms): 2 s on 4 vCPUs (AMD EPYC).", "phonopy, phonon density of states from given force constants (4 atoms): 2 s on 4 vCPUs (AMD EPYC).", "phonopy, phonon dispersion from given force constants (4 atoms): 2 s on 4 vCPUs (AMD EPYC).", "Together these used 5.1 vCPU-hours."]}}